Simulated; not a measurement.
{"series": "V on Bi's site in different crystals", "what_changes": "the host, in order of its band gap", "about": "These values are gathered from the members' own records, and the series may have further members that aren't given here. A pair of members is compared in the methods that have both. The methods disagree on it if two put it in opposite orders, each by more than any stated margin, and it's otherwise too close to tell if one is within that margin. Signs are counted likewise. A percentage is null where the mean size is within the margin. Agreement between methods doesn't show that they're right.", "quantities": [{"quantity": "the acceptor level, at which it turns negative, in eV above the valence-band top", "methods_and_checks": ["Each member is one guest atom in a supercell at one k-point, corrected for the cell's size, and usually by a larger cell in r²SCAN, which in narrow gaps has four. With VASP its structures were searched for in PBEsol and relaxed in r²SCAN, with rVV10 where that is named. The hybrids HSE06 and DD-RSH-CAM, in our DFT code, start mainly from those and from each other's, and r²SCAN's levels are set against HSE06's band edges, so the three aren't independent. Spin–orbit coupling is left out. Where an element has several sites, members may be on different ones. A value that isn't settled is left out, and the members' own records have further doubts. On 104 measured levels r²SCAN was 14% of the gap off on average, which passed our mark. It missed on 3d metals on a site and in Ge. On 105 measured levels HSE06 was 13% of the gap off on average, which passed our mark. It missed on 3d metals on a site, on interstitials and in Ge. On 98 measured levels DD-RSH-CAM was 16% of the gap off on average, which passed our mark. It missed on 3d metals on a site, on interstitials, in Ge, on single acceptors, on interstitial hydrogen and on 3d metals. The tests of the method as it's run here weren't blind: the calculation, and our rules for which values count, were refined after results on those cases had been seen, though nothing was fitted to them. In earlier blind tests against measurement, all three passed our mark on hydrogen and missed it on single donors, and r²SCAN passed it on 3d metals and missed it on single acceptors. A level in the gap is never negative, so the tally of signs says nothing here."], "members": [{"member": "BiSbTe3 (P2/m)", "note": "It isn't settled in HSE06 and DD-RSH-CAM.", "r²SCAN+rVV10": 0.11}, {"member": "Bi2Se3 (R-3m)", "r²SCAN+rVV10": 0.62, "HSE06": 0.55, "DD-RSH-CAM": 0.28}, {"member": "Bi2Te3 (R-3m)", "note": "It isn't settled in DD-RSH-CAM.", "r²SCAN+rVV10": 0.31, "HSE06": 0.16}], "agreement": {"margin": 0.05, "all methods": {"on_each_member's_sign": {"agree": 2, "disagree": 0}, "on_each_pair's_order": {"agree": 1, "disagree": 0}}, "HSE06 against r²SCAN+rVV10": {"on_each_member's_sign": {"agree": 2, "disagree": 0}, "on_each_pair's_order": {"agree": 1, "disagree": 0}, "mean_difference": -0.11, "mean_absolute_difference_as_percent_of_the_mean_size": 23.7, "mean_absolute_difference_in_changes_between_members_as_percent_of_their_mean_size": 25.8}}}, {"quantity": "formation energy from the elements at 0 K, with the Fermi level in mid-gap, in eV", "methods_and_checks": ["The guest comes from its element at 0 K, and any atom that it replaces returns to its own, so no compound limits their chemical potentials. The Fermi level is in the middle of HSE06's gap, and each method has its own lowest charge there. The elements have r²SCAN's structures and magnetic orders in each method, but for weak moments and moves worth under 0.05 eV, and any change that r²SCAN found in a larger supercell is added in each. Unless it's noted otherwise, the r²SCAN and rev-vdW-DF2 values are VASP's, shifted by our DFT code's difference from it on single points in r²SCAN. The HSE06 value comes from the same code and supercells as its levels, with no dispersion forces. The rev-vdW-DF2 value comes from single points in VASP on r²SCAN's structures and spins, at each charge within 0.5 eV of the lowest in r²SCAN. HSE06's and rev-vdW-DF2's formation energies haven't been checked against measurements."], "members": [{"member": "BiSbTe3 (P2/m)", "r²SCAN+rVV10": -0.51, "rev-vdW-DF2": 0.3}, {"member": "Bi2Se3 (R-3m)", "note": "The charge in mid-gap is 0 in r²SCAN+rVV10, 0 in HSE06, +1 in rev-vdW-DF2. HSE06's value rests on elemental V, and a hybrid is poorly suited to a metal with partly filled d bands.", "r²SCAN+rVV10": -0.73, "HSE06": -1.62, "rev-vdW-DF2": -0.11}, {"member": "Bi2Te3 (R-3m)", "note": "The charge in mid-gap is −1 in r²SCAN+rVV10, −1 in HSE06, 0 in rev-vdW-DF2. HSE06's value rests on elemental V, and a hybrid is poorly suited to a metal with partly filled d bands.", "r²SCAN+rVV10": -0.23, "HSE06": -1.21, "rev-vdW-DF2": 0.57}], "agreement": {"margin": 0.1, "all methods": {"on_each_member's_sign": {"agree": 1, "disagree": 2}, "on_each_pair's_order": {"agree": 3, "disagree": 0}}, "rev-vdW-DF2 against r²SCAN+rVV10": {"on_each_member's_sign": {"agree": 1, "disagree": 2}, "on_each_pair's_order": {"agree": 3, "disagree": 0}, "mean_difference": 0.743, "mean_absolute_difference_as_percent_of_the_mean_size": 151.7, "mean_absolute_difference_in_changes_between_members_as_percent_of_their_mean_size": 38.0}, "HSE06 against r²SCAN+rVV10": {"on_each_member's_sign": {"agree": 2, "disagree": 0}, "on_each_pair's_order": {"agree": 1, "disagree": 0}, "mean_difference": -0.935, "mean_absolute_difference_as_percent_of_the_mean_size": 194.8, "mean_absolute_difference_in_changes_between_members_as_percent_of_their_mean_size": 18.0}}}]}